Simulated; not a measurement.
{"formula": "Na3PaNp2Se6", "space_group": "C2/m", "property": "electric field gradients and quadrupole couplings", "method": {"name": "r²SCAN+rVV10", "program": "dft", "known_error": "In our tests on 74 crystals, none a known magnet or with a U, 83 quadrupole couplings lay typically 10% from the measured ones, but small ones can be far off, and in four salts with nearly degenerate d orbitals Fe's Mössbauer splittings were mostly 1.6 to 3 times too large."}, "notes": ["The gradients are for atoms at rest. Vzz is the tensor's principal value of largest size. A coupling is the size of eQVzz/h, for the isotope's tabulated quadrupole moment Q (Stone, IAEA, INDC(NDS)-0833, 2021). A site's number counts its element's sites in the structure's order.", "Spin–orbit coupling is left out, which can move the gradients at and beside Pa and Np. In our tests it moved some heavy elements' by next to nothing, and Bi's in Bi₂Se₃ by over half.", "The gradients are those of the magnetic state, whose order, uneven filling of the orbitals or slight distortion can give a site a gradient or an asymmetry that the structure's symmetry forbids. Where it makes a site's atoms differ, the largest is given. An NQR line leaves out the hyperfine field of that order, which would split it.", "The remaining notes are on the crystal's structure and ground state.", "Few compounds of Pa have been made, so a missing competing phase is likelier than usual.", "A partly filled 5f shell has several states in r²SCAN, and a calculation can end in one that is up to 0.1 eV per atom above the lowest, with another gap and another ranking of the magnetic orders.", "The ground state's moments on protactinium and neptunium are the spins alone, without the orbital moments that spin–orbit coupling brings. The real moments on protactinium and neptunium, and their order, may be quite different, or they may vanish.", "r²SCAN puts the filled 5f levels of protactinium and neptunium too high and the empty ones too low, which can close a gap, and then makes its magnetic order unreliable.", "r²SCAN+rVV10 can give a metal moments that are too large, or that the real one lacks, and can choose the wrong order."], "caution": "Some of these results are doubtful; see the notes after them.", "structure": {"cell": {"a": 7.245, "b": 12.57, "c": 7.326, "beta": 109.19}, "sites": [["Na", "2a", 0, 0, 0], ["Na", "4g", 0, 0.3318, 0], ["Pa", "2d", 0, 0.5, 0.5], ["Np", "4h", 0, 0.1652, 0.5], ["Se", "4i", 0.2542, 0, 0.7418], ["Se", "8j", 0.2439, 0.335, 0.7407]], "relaxed_in": "r²SCAN+rVV10", "starting_structure": "a calculated one from the Alexandria database"}, "values": {"sites": {"Na1": {"Vzz_1e21_V_per_m2": 0.14, "asymmetry": 0.53, "Vzz_axis": "towards a neighbouring Se", "isotope": "23Na", "quadrupole_coupling_size_MHz": 0.354, "highest_NQR_line_MHz": 0.185}, "Na2": {"Vzz_1e21_V_per_m2": -0.1, "asymmetry": 0.05, "Vzz_axis": "at 28° to its shortest bond (to Se)", "isotope": "23Na", "quadrupole_coupling_size_MHz": 0.255, "highest_NQR_line_MHz": 0.127}, "Pa": {"Vzz_1e21_V_per_m2": null}, "Np": {"Vzz_1e21_V_per_m2": null}, "Se1": {"Vzz_1e21_V_per_m2": -0.88, "asymmetry": 0.77}, "Se2": {"Vzz_1e21_V_per_m2": -0.74, "asymmetry": 0.43}}}, "ground_state": {"method": "r²SCAN+rVV10", "program": "dft", "energy_above_hull_meV_per_atom": 17, "magnetic_order": "ferromagnetic"}, "notes_on_the_results": {"notes": ["In 10²¹ V/m², Vzz comes out as −4.22 (asymmetry 0.94) at Pa and +5.83 (asymmetry 0.53) at Np. That isn't given as a value, since the f shell may be partly filled, and this calculation can't be relied on for which of its orbitals are filled.", "At Se1 and Se2, a coarser mesh of k-points may change the gradient by up to a quarter, or by 0.04 × 10²¹ V/m² where it is small.", "Where the asymmetry is near 1, Vzz's sign and axis say little."]}, "run_times": {"this_property": ["r²SCAN+rVV10 single point with electric field gradients, 2 runs (12 atoms, spin-polarised): 1.8 min (288 k-points) and 12 min (600 k-points) on 16 vCPUs."]}}